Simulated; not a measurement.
{"formula": "C16H20S2", "space_group": "C222_1", "property": "band gap", "method": {"name": "HSE06, without phonons or spin–orbit coupling, but for the values that name the coupling", "program": "dft", "known_error": ""}, "structure": {"cell": {"a": 7.405, "b": 9.689, "c": 18.004}, "sites": [["C", "8c", 0.0397, 0.1424, 0.3763], ["C", "8c", 0.0875, 0.0019, 0.4113], ["C", "8c", 0.1037, 0.4343, 0.9237], ["C", "8c", 0.1411, 0.0965, 0.6526], ["C", "8c", 0.1342, 0.4019, 0.8433], ["C", "8c", 0.1955, 0.4634, 0.1948], ["C", "8c", 0.2091, 0.2028, 0.3381], ["C", "8c", 0.2503, 0.018, 0.461], ["H", "8c", 0.0106, 0.213, 0.0812], ["H", "8c", 0.0278, 0.0401, 0.9416], ["H", "8c", 0.0125, 0.3617, 0.8168], ["H", "8c", 0.025, 0.1097, 0.6894], ["H", "8c", 0.0699, 0.1265, 0.1637], ["H", "8c", 0.0834, 0.3903, 0.1951], ["H", "8c", 0.1742, 0.1978, 0.6296], ["H", "8c", 0.1832, 0.2247, 0.2795], ["H", "8c", 0.2292, 0.4855, 0.2528], ["H", "8c", 0.2485, 0.2999, 0.3644], ["S", "8c", 0.1077, 0.4125, 0.5329]], "relaxed_in": "r²SCAN+rVV10", "starting_structure": "a measured one from the Crystallography Open Database"}, "values": {"band_gap_eV": 2.76, "gap_type": "direct", "valence_top_at": "Γ", "conduction_bottom_at": "Γ", "least_direct_gap_eV": 2.76, "band_gap_with_spin_orbit_eV": 2.76}, "ground_state": {"method": "r²SCAN+rVV10", "program": "dft", "energy_above_hull_meV_per_atom": 116, "band_gap_eV": 1.89, "magnetic_order": "none"}, "notes_on_the_results": {"notes": ["Spin–orbit coupling doesn't change the gap in r²SCAN on this structure, and so is taken not to change HSE06's."]}, "run_times": {"this_property": ["HSE06 single point with band energies (76 atoms, 16 k-points, bands at 3 k-points): 39 s on 32 vCPUs (AMD EPYC).", "r²SCAN single point, 2 runs (76 atoms): 8 s (16 k-points) and 19 s (72 k-points) on 16 vCPUs (AMD EPYC).", "r²SCAN single point with band energies, 2 runs (76 atoms, 16 k-points): 10 s (bands at 4 k-points) and 24 s (bands at 34 k-points) on 16 vCPUs (AMD EPYC).", "r²SCAN+SOC single point with band energies (76 atoms, 16 k-points, with a search for the band edges over many further k-points): 1.9 min on 16 vCPUs (AMD EPYC).", "Together these used 67 vCPU-minutes.", "Of these, the runs added for a study of the band edges with spin–orbit coupling (methods run: r²SCAN, r²SCAN+SOC) used 46 vCPU-minutes.", "A calculation may also rest on runs that weren't added for it."]}}